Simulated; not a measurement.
{"formula": "CeHf3N4", "space_group": "R-3m", "property": "plasma frequency and Fermi velocity", "method": {"name": "r²SCAN", "program": "The DFT code and BoltzTraP2 26.3.1", "known_error": "In our tests on 28 metals, its plasma frequencies missed the measured ones by 13% in the median and were mostly too high, most of all in the magnets Fe and FeSn, at 1.7 and 2.6 times the measured."}, "notes": ["BoltzTraP2 interpolated the bands from 4743 irreducible k-points. The sums over the Fermi surface are at 300 K, without spin–orbit coupling. The plasma frequency is Drude's, unscreened. All electrons are taken to have one mean free path λ, which isn't calculated. Correlations that make electrons heavier are left out.", "Where Ce's 4f states lie at the Fermi level, their correlation can make the real velocity and plasma frequency far lower.", "The remaining notes are on the crystal's structure and ground state.", "r²SCAN leaves the 4f electron of trivalent Ce at the Fermi level, which can make an insulator a metal. A partly filled 4f shell has several states in r²SCAN, and a calculation can end in one that is up to 0.1 eV per atom above the lowest."], "structure": {"cell": {"a": 3.238, "c": 33.1}, "sites": [["Ce", "3a", 0, 0, 0], ["Hf", "3b", 0, 0, 0.5], ["Hf", "6c", 0, 0, 0.2467], ["N", "6c", 0, 0, 0.1278], ["N", "6c", 0, 0, 0.3857]], "relaxed_in": "r²SCAN", "starting_structure": "a calculated one, made by putting other elements into a structure from the Materials Project or the Crystallography Open Database and relaxing it with the learned potential PET-OMat"}, "values": {"plasma_frequency_eV": 4.88, "rms_fermi_velocity_1e5_m_per_s": 5.48, "resistivity_times_mean_free_path_1e-16_ohm_m2": 12.3, "lowest_plasma_frequency_eV": 4.66, "highest_plasma_frequency_eV": 5.29, "resistivity_times_mean_free_path_along_best_axis_1e-16_ohm_m2": 11.1, "resistivity_times_mean_free_path_along_worst_axis_1e-16_ohm_m2": 13.1}, "ground_state": {"method": "r²SCAN", "program": "dft", "energy_above_hull_meV_per_atom": 2, "magnetic_order": "none"}, "notes_on_the_results": {"notes": ["The plasma frequency is 4.66 eV in the ab plane and 5.29 along c, with a root mean square of 4.88. On their own k-mesh, these sums have 0.38 states per eV and atom at the Fermi level.", "The resistivity times λ is 13.1 × 10⁻¹⁶ Ω m² in the ab plane and 11.1 along c, with a harmonic mean of 12.3."]}, "run_times": {"this_property": ["r²SCAN single point with band energies, 2 runs (8 atoms, 432 k-points): 25 s (bands at 88 k-points) and 31 s (bands at 198 k-points) on 4 vCPUs (Intel Xeon).", "r²SCAN single point with band energies, 9 runs (8 atoms, 432 k-points): from 12 s (bands at 1,581 k-points) to 51 s (bands at 320 k-points) on 16 vCPUs, summing to 3.3 min.", "BoltzTraP2, band interpolation and Boltzmann transport, 4 runs (8 atoms, 5 bands): from 8 s (88 irreducible k-points) to 17 s (1,456 irreducible k-points) on 4 vCPUs (Intel Xeon), summing to 44 s.", "BoltzTraP2, band interpolation and Boltzmann transport (8 atoms, 5 bands, 4,743 irreducible k-points): 94 s on 32 vCPUs (Intel Xeon).", "Together these used 1.8 vCPU-hours."]}}